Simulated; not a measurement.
{"material": "amorphous SiO₂/largely crystalline HfO₂ with an oxide layer of 75% Ge and 25% Th", "family": "dipole layers between amorphous silica and largely crystalline hafnia", "design": {"dopant": "Ge", "codopant": "Th", "share": 25}, "added_cations_1e14_per_cm2": {"Ge": 5.44, "Th": 1.81}, "method": "Learned potentials made this structure. NEP89 quenched the two films, and PET-MAD relaxed them, and then, with every mass set to 25 u, melted the middle of the stack at 5000 K, held it at 3200 K for 4.5 ps, cooled it to 1400 K in 9 ps and then to 100 K, and relaxed it. r²SCAN at 500 eV (PAW, Γ point, dipole correction) then relaxed it for up to 12 steps, towards 0.12 eV/Å. Atoms tagged 0 stayed where the potentials put them, and those tagged 2 moved as one body. The undoped stacks' and crystalline oxides' values were calculated beforehand in the DFT code, with the same PAW files. A threshold shift is the vacuum step of a blank, which is the same stack with a layer of HfO₂, less this stack's.", "check_against_measurements": "This method missed its check: for six elements, differences between mean shifts were 0.32 V off, where 0.25 was allowed and predicting no change gives 0.44. That supports a large change's direction, and not its size. The other quantities are unchecked. No measured shift was compared for Ge. No measured shift was compared for Th.", "limits": "There is no silicon channel, gate metal or fixed charge, and the layer was put at the interface by hand. The potentials have no explicit long-range electrostatics. PET-MAD's energies favour large dipoles more than r²SCAN's do, so it probably exaggerates differences between layers. The slab's free faces can set its gap. The melt's height is fixed by an assumed volume for each oxide, which the added thickness mostly repeats.", "note": "This is one small glass. Its step scatters from glass to glass by 0.6 to 1.2 V, depending on the layer, so only the mean of many is a prediction. A state's shares are as the DFT code divides it among the atoms, and another division would give other shares.", "zero_of_the_shifts": "The blank only adds HfO₂ to HfO₂, which should shift nothing, yet its vacuum step lies 0.26 ± 0.05 V from that of the stack with no layer, for an unknown cause. So the zero of these shifts is unsure by about that much, and those from the blank were mostly more negative than the measured ones. This layer's mean shift is negative from the blank and positive from the stack with no layer, so the calculation doesn't show which way it moves a threshold.", "threshold_shift_of_all_cells_V": {"mean": -0.106, "standard_error": 0.07, "cells": 124, "mean_from_the_stack_with_no_layer": 0.166}, "r2SCAN": {"vacuum_step_hafnia_less_silica_eV": -1.733, "slab_gap_eV": 3.961, "highest_filled_state_shares": {"O": 0.96, "Si": 0.0, "Hf": 0.0, "Th": 0.0, "Ge": 0.03}, "lowest_empty_state_shares": {"O": 0.4, "Si": 0.0, "Hf": 0.59, "Th": 0.0, "Ge": 0.01}, "threshold_shift_V": -0.653, "largest_force_left_eV_per_angstrom": 0.118, "dopants": {"Ge": {"effective_coordination_number": 4.06, "oxygen_bond_angstrom": 1.762, "share_of_its_oxygens_on_Si": 0.32, "share_of_its_oxygens_on_Hf": 0.55}, "Th": {"effective_coordination_number": 4.76, "oxygen_bond_angstrom": 2.249, "share_of_its_oxygens_on_Si": 0.45, "share_of_its_oxygens_on_Hf": 0.45}}, "Si_O_Si_bridges": 40, "oxygens_on_one_Si": 16, "O_O_bonds": 0}, "structure_from_the_learned_potentials": {"cell_angstrom": [10.5, 10.5, 29.0], "elements": "O Si Si Si O O O Si O O O Si Si O Si O Si Si Si O Si O O Si O O O Si Si O O O O O Si O O Si O O Si O O O O Si O O Si O O O O Si O Si O O O Si Si O O Si O O O O O O O O Hf O O Hf O O O O Hf O O Hf Hf O Hf O O O Hf O Hf O O O O O Hf O Hf O O O Hf O O Hf O O Hf Hf O O Hf O O O O Hf Hf O O O O Hf O Hf O O Hf O O O Hf O O O Hf O Hf O O Hf O O O O O Th O Ge Th Ge O O Ge O O O Ge O O O O Ge Ge O", "tags": "111000111110010001101110010110011100010110000011001010110000011100100001212122111212211222111112212121112212111121222211221111222212112222221121111111111111111111111111", "positions_angstrom": [[2.247, 1.222, 12.375], [5.92, 6.625, 11.726], [6.344, 7.459, 9.033], [1.159, 3.825, 5.838], [6.919, 7.622, 5.854], [6.469, 1.469, 6.075], [10.169, 4.184, 9.821], [8.954, 3.472, 10.739], [9.671, 0.01, 12.956], [7.752, 0.53, 11.112], [5.503, 8.671, 9.658], [8.874, 3.632, 6.163], [10.361, 4.846, 8.339], [7.846, 7.667, 14.323], [3.841, 4.795, 5.642], [1.033, 4.197, 7.425], [7.846, 0.888, 6.752], [7.223, 1.248, 9.742], [4.742, 10.081, 9.723], [4.77, 3.497, 5.243], [7.883, 4.88, 13.2], [10.076, 0.632, 10.222], [6.698, 10.016, 14.094], [8.081, 8.376, 6.737], [1.217, 0.791, 8.075], [8.203, 4.518, 11.653], [1.856, 8.238, 7.255], [2.481, 2.464, 18.699], [0.648, 10.378, 9.317], [8.982, 2.022, 6.457], [10.392, 9.069, 8.707], [5.328, 8.029, 14.893], [4.373, 6.283, 11.502], [6.137, 8.134, 12.295], [2.26, 1.358, 6.972], [3.602, 4.779, 7.241], [3.718, 9.927, 8.465], [9.278, 0.83, 11.627], [2.317, 4.683, 5.049], [7.825, 2.767, 9.798], [2.596, 10.273, 11.75], [7.567, 8.204, 8.297], [1.594, 2.268, 5.823], [10.159, 4.002, 5.212], [4.715, 6.122, 5.32], [6.066, 3.047, 6.126], [6.518, 5.72, 12.932], [5.639, 0.935, 9.616], [0.318, 7.854, 7.731], [0.245, 6.421, 8.504], [1.736, 9.924, 10.415], [8.157, 9.908, 6.196], [1.51, 6.946, 11.781], [4.162, 3.597, 8.183], [2.201, 3.941, 12.344], [6.518, 8.44, 13.825], [7.372, 3.883, 5.602], [3.384, 2.216, 7.784], [7.768, 0.681, 8.338], [3.17, 9.232, 7.089], [5.41, 7.195, 6.33], [3.923, 3.961, 9.698], [6.7, 6.504, 10.28], [1.708, 7.735, 13.164], [5.585, 6.609, 7.845], [2.811, 0.039, 6.196], [4.099, 10.217, 11.188], [9.612, 7.793, 6.61], [8.996, 4.578, 7.486], [4.389, 8.449, 6.398], [5.712, 3.369, 7.698], [1.677, 1.202, 17.851], [4.185, 0.13, 23.522], [2.341, 6.194, 17.058], [5.657, 0.131, 22.137], [4.343, 10.338, 20.109], [2.892, 8.887, 23.894], [8.177, 7.129, 21.943], [9.316, 9.286, 15.719], [7.134, 9.186, 17.644], [3.955, 6.67, 15.636], [8.181, 3.63, 21.944], [9.602, 9.977, 18.405], [4.185, 3.63, 23.525], [6.769, 5.383, 22.428], [4.284, 8.284, 19.714], [0.479, 5.369, 17.337], [5.652, 7.131, 22.135], [0.086, 1.88, 23.945], [0.086, 8.881, 23.947], [7.796, 0.351, 19.241], [6.485, 9.385, 20.208], [10.348, 3.495, 20.041], [6.498, 1.712, 20.152], [7.378, 6.626, 17.422], [2.932, 0.131, 21.936], [5.333, 8.879, 23.95], [6.872, 3.845, 17.872], [9.437, 3.63, 23.525], [1.381, 2.016, 20.24], [1.519, 5.384, 22.423], [5.033, 0.288, 18.264], [9.882, 6.708, 16.135], [2.467, 9.824, 19.404], [1.522, 1.882, 22.422], [0.401, 7.133, 22.132], [6.477, 5.892, 19.86], [6.772, 1.88, 22.43], [3.747, 1.863, 19.706], [9.416, 1.651, 19.771], [8.986, 8.223, 17.383], [9.978, 7.053, 20.236], [5.657, 3.631, 22.138], [0.342, 7.178, 18.392], [1.521, 8.883, 22.42], [0.406, 0.132, 22.131], [0.084, 5.382, 23.948], [5.33, 5.382, 23.951], [0.717, 5.376, 20.458], [5.446, 2.328, 18.397], [9.435, 7.131, 23.524], [8.183, 0.124, 21.944], [0.446, 8.814, 20.464], [1.945, 9.076, 16.898], [9.616, 4.012, 16.651], [0.57, 0.14, 19.563], [2.93, 3.633, 21.941], [9.44, 0.128, 23.524], [8.143, 5.383, 23.898], [8.146, 1.883, 23.899], [2.693, 7.974, 18.323], [2.89, 5.386, 23.894], [7.321, 1.368, 17.614], [9.543, 2.421, 11.83], [6.77, 8.881, 22.428], [2.925, 7.14, 21.938], [0.404, 3.633, 22.132], [2.893, 1.883, 23.893], [4.182, 7.132, 23.523], [5.334, 1.88, 23.95], [6.151, 7.802, 18.913], [1.244, 3.696, 18.513], [8.143, 8.88, 23.901], [7.999, 3.0, 16.115], [3.652, 3.097, 17.703], [2.615, 6.93, 14.235], [2.381, 9.184, 12.906], [8.691, 1.414, 15.24], [9.299, 5.591, 13.612], [2.572, 5.343, 10.784], [4.708, 4.903, 15.507], [4.386, 3.216, 15.231], [5.812, 10.379, 16.042], [2.076, 0.235, 16.33], [2.615, 2.909, 15.012], [5.651, 2.332, 16.125], [7.506, 5.294, 18.56], [0.906, 0.595, 15.105], [4.608, 2.698, 13.512], [4.507, 7.675, 17.392], [9.468, 7.091, 14.452], [3.68, 0.354, 15.735], [9.189, 5.048, 19.12], [8.387, 7.803, 19.375], [0.239, 8.05, 13.799], [9.753, 0.149, 14.728], [2.848, 2.61, 13.236], [7.552, 3.847, 14.39]]}, "structure_after_r2SCAN": {"cell_angstrom": [10.5, 10.5, 29.0], "elements": "O Si Si Si O O O Si O O O Si Si O Si O Si Si Si O Si O O Si O O O Si Si O O O O O Si O O Si O O Si O O O O Si O O Si O O O O Si O Si O O O Si Si O O Si O O O O O O O O Hf O O Hf O O O O Hf O O Hf Hf O Hf O O O Hf O Hf O O O O O Hf O Hf O O O Hf O O Hf O O Hf Hf O O Hf O O O O Hf Hf O O O O Hf O Hf O O Hf O O O Hf O O O Hf O Hf O O Hf O O O O O Th O Ge Th Ge O O Ge O O O Ge O O O O Ge Ge O", "tags": "111000111110010001101110010110011100010110000011001010110000011100100001212122111212211222111112212121112212111121222211221111222212112222221121111111111111111111111111", "positions_angstrom": [[2.268, 1.345, 12.356], [5.819, 6.739, 11.685], [6.325, 7.494, 9.02], [1.159, 3.825, 5.838], [6.919, 7.622, 5.854], [6.469, 1.469, 6.075], [10.159, 4.223, 9.823], [8.896, 3.546, 10.695], [9.579, 0.14, 12.9], [7.687, 0.623, 11.069], [5.522, 8.738, 9.638], [8.874, 3.632, 6.163], [10.361, 4.846, 8.339], [7.664, 7.853, 14.415], [3.841, 4.795, 5.642], [1.033, 4.197, 7.425], [7.846, 0.888, 6.752], [7.177, 1.319, 9.688], [4.737, 10.134, 9.708], [4.77, 3.497, 5.243], [7.813, 5.063, 13.095], [10.025, 0.673, 10.17], [6.627, 10.217, 13.956], [8.081, 8.376, 6.737], [1.217, 0.791, 8.075], [8.121, 4.593, 11.582], [1.856, 8.238, 7.255], [2.425, 2.878, 18.389], [0.623, 10.401, 9.31], [8.982, 2.022, 6.457], [10.392, 9.069, 8.707], [5.149, 8.322, 14.811], [4.273, 6.445, 11.412], [6.075, 8.239, 12.258], [2.26, 1.358, 6.972], [3.602, 4.779, 7.241], [3.718, 9.927, 8.465], [9.215, 0.919, 11.55], [2.317, 4.683, 5.049], [7.797, 2.834, 9.728], [2.588, 10.39, 11.738], [7.567, 8.204, 8.297], [1.594, 2.268, 5.823], [10.159, 4.002, 5.212], [4.715, 6.122, 5.32], [6.066, 3.047, 6.126], [6.398, 5.812, 12.872], [5.596, 1.008, 9.551], [0.318, 7.854, 7.731], [0.245, 6.421, 8.504], [1.709, 10.007, 10.426], [8.157, 9.908, 6.196], [1.466, 7.067, 11.719], [4.162, 3.597, 8.183], [2.091, 4.052, 12.266], [6.386, 8.636, 13.777], [7.372, 3.883, 5.602], [3.384, 2.216, 7.784], [7.768, 0.681, 8.338], [3.17, 9.232, 7.089], [5.41, 7.195, 6.33], [3.882, 4.005, 9.686], [6.657, 6.562, 10.284], [1.597, 7.881, 13.094], [5.585, 6.609, 7.845], [2.811, 0.039, 6.196], [4.087, 10.292, 11.166], [9.612, 7.793, 6.61], [8.996, 4.578, 7.486], [4.389, 8.449, 6.398], [5.712, 3.369, 7.698], [1.574, 1.613, 17.646], [4.06, 0.554, 23.37], [2.241, 6.59, 17.054], [5.532, 0.556, 21.985], [4.267, 10.794, 19.952], [2.767, 9.312, 23.742], [8.052, 7.554, 21.791], [9.262, 9.549, 15.595], [7.015, 9.561, 17.511], [3.812, 6.967, 15.593], [8.056, 4.055, 21.792], [9.499, 10.355, 18.278], [4.06, 4.055, 23.373], [6.644, 5.808, 22.277], [4.193, 8.751, 19.645], [0.369, 5.774, 17.236], [5.527, 7.556, 21.983], [-0.039, 2.304, 23.793], [-0.04, 9.306, 23.796], [7.733, 0.709, 19.145], [6.385, 9.792, 20.09], [10.302, 3.875, 19.883], [6.354, 2.075, 20.028], [7.274, 6.999, 17.325], [2.807, 0.556, 21.784], [5.208, 9.304, 23.798], [6.809, 4.23, 17.769], [9.312, 4.055, 23.373], [1.246, 2.383, 20.134], [1.394, 5.809, 22.271], [4.951, 0.686, 18.112], [9.759, 6.964, 15.995], [2.411, 10.305, 19.224], [1.397, 2.307, 22.27], [0.276, 7.558, 21.98], [6.383, 6.275, 19.766], [6.647, 2.305, 22.278], [3.634, 2.392, 19.456], [9.311, 2.073, 19.615], [8.862, 8.552, 17.245], [9.873, 7.474, 20.089], [5.532, 4.056, 21.986], [0.15, 7.603, 18.224], [1.396, 9.308, 22.268], [0.281, 0.557, 21.979], [-0.042, 5.806, 23.796], [5.205, 5.806, 23.799], [0.642, 5.8, 20.279], [5.415, 2.711, 18.239], [9.31, 7.556, 23.373], [8.058, 0.549, 21.792], [0.441, 9.209, 20.274], [1.887, 9.454, 16.781], [9.582, 4.28, 16.641], [0.5, 0.559, 19.379], [2.805, 4.058, 21.789], [9.315, 0.553, 23.372], [8.018, 5.808, 23.746], [8.021, 2.308, 23.748], [2.621, 8.399, 18.249], [2.765, 5.811, 23.742], [7.267, 1.744, 17.543], [9.498, 2.501, 11.771], [6.645, 9.306, 22.276], [2.8, 7.565, 21.787], [0.279, 4.058, 21.98], [2.768, 2.308, 23.741], [4.057, 7.557, 23.371], [5.208, 2.305, 23.799], [6.042, 8.203, 18.802], [1.257, 4.097, 18.382], [8.018, 9.305, 23.749], [7.98, 3.29, 16.076], [3.597, 3.416, 17.322], [2.42, 7.078, 14.233], [2.353, 9.301, 12.891], [8.538, 1.634, 15.182], [9.178, 5.908, 13.39], [2.497, 5.432, 10.717], [4.511, 5.198, 15.47], [4.132, 3.486, 15.351], [5.779, 10.78, 15.87], [2.006, 0.596, 16.151], [2.375, 3.154, 14.964], [5.609, 2.67, 16.06], [7.417, 5.681, 18.468], [0.793, 0.908, 14.962], [4.466, 2.935, 13.629], [4.411, 8.007, 17.352], [9.322, 7.352, 14.318], [3.613, 0.723, 15.575], [9.107, 5.465, 19.008], [8.265, 8.231, 19.264], [0.111, 8.268, 13.649], [9.647, 0.428, 14.629], [2.749, 2.781, 13.232], [7.591, 4.089, 14.345]]}, "run_times": ["melt and quench of 2 cells with the learned potential PET-MAD, 64 runs (168 atoms): 2,076 to 5,942 s each on 4 vCPUs (AMD EPYC, Intel Xeon).", "r²SCAN relaxation, 127 runs (168 atoms): 163 to 1,431 s each on 16 vCPUs (AMD EPYC, Intel Xeon).", "HSE06 single point, 4 runs (168 atoms): 518 to 877 s each on 16 vCPUs (AMD EPYC, Intel Xeon)."]}